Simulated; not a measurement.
{"formula": "Ba2MgSi2O7", "space_group": "P-42_1m", "property": "point defect", "of": {"defect": "O vacancy", "site": ["O", "4e", 0.3593, 0.8593, 0.7487]}, "method": {"name": "r²SCAN supercell at one k-point, searched from several starting structures in PBEsol, corrected for its size, and set against HSE06's band edges", "program": "VASP 6.6.1, with our DFT code for the band edges and the permittivity, and pydefect 0.10.1 for the correction", "known_error": "Seven anion vacancies' levels were 0.6 eV from measured ones on average; formation energies were 0.5 eV off for Schottky and Frenkel pairs, nearly all in halides, and a like calculation of neutral oxygen vacancies was 0.8 eV off."}, "notes": ["The remaining notes are on the crystal's structure and ground state.", "The gap in r²SCAN is typically 20 to 30% too narrow, by our tests."], "caution": "Some of these results are doubtful; see the notes after them.", "structure": {"cell": {"a": 8.214, "c": 5.424}, "sites": [["Ba", "4e", 0.1648, 0.6648, 0.4899], ["Mg", "2a", 0, 0, 0], ["Si", "4e", 0.3629, 0.8629, 0.0448], ["O", "2c", 0, 0.5, 0.8616], ["O", "4e", 0.3593, 0.8593, 0.7487], ["O", "8f", 0.0778, 0.1944, 0.8226]], "relaxed_in": "r²SCAN", "starting_structure": "a calculated one from the Materials Project"}, "values": {"host_band_gap_eV": 6.27, "stable_charges": [2, 1, 0], "further_charges_may_be_stable": true, "transition_levels": [{"charges": "+2/+1", "above_valence_band_eV": null, "below_conduction_band_eV": null}, {"charges": "+1/0", "above_valence_band_eV": 3.14, "below_conduction_band_eV": 3.13}], "formation_energy_with_fermi_level_at_valence_band_top_eV": {"+2": null, "+1": null, "0": null}, "formation_energy_with_fermi_level_in_mid_gap_eV": null, "growth_for_these_energies": {"favours_the_defect": "most", "chemical_potentials_from_elements_at_0_K_eV": {"O": -4.93}, "in_equilibrium_with": ["elemental Si", "solid MgO from the Materials Project", "solid Ba₂SiO₄ from the Materials Project"]}, "opposite_growth": {"chemical_potentials_from_elements_at_0_K_eV": {"O": -1.1}, "in_equilibrium_with": ["O₂ gas at 1000 K and 1 bar"], "adds_to_formation_energy_eV": 3.83}, "unpaired_electrons": {"+2": null, "+1": null, "0": null}}, "ground_state": {"method": "r²SCAN", "program": "our DFT code", "energy_above_hull_meV_per_atom": 0, "magnetic_order": "none"}, "notes_on_the_results": {"notes": ["Charges from +2 to 0 were calculated, in a supercell of 48 atoms whose images lie 9.8 Å apart. There, at one mean-value k-point, away from Γ, VASP relaxed about 13 defect structures with PBEsol, and then, with r²SCAN, the best at each charge that the defect held. A relaxation stops, often at its first step in the second functional, once it is predicted to gain under 4 meV more in the first or 8 meV in the second, and that gain is counted. One that runs out of steps may have up to 50 meV left. The size correction (after Kumagai and Oba) uses a static permittivity of 7.4 to 8.0 by axis. Of the two sites on which it settled, it is on the one that is lowest at a charge of +2, by 0.63 eV in PBEsol. Its other charges were started only there, and on another site its levels may differ.", "Aligned by the mean electrostatic potential, HSE06's valence-band top lies 0.81 eV below r²SCAN's, and its conduction-band bottom 0.29 eV above r²SCAN's, whose gap is 5.17 eV with the supercell's settings. Unless it is said below, a deep level stays put while those edges move, so its depth changes by that edge's shift.", "At a charge of +2, one O atom nearby moves 3.0 Å, into the empty site (so that the vacancy is then on that atom's site), and then has 1 Si at 1.57 Å. At a charge of +1, with one unpaired electron and 76% of the atoms' spin on one Si and two O, its nearest Si (at first 1.61 Å away) moves about 0.1 Å outwards. At a charge of 0, its nearest Si (at first 1.61 Å away) moves about 0.1 Å inwards.", "It didn't settle on every site, so a lower one may have been missed. No run was made at a negative charge, since the search stops where PBEsol shows no level of the defect's own for more electrons, so such a state isn't ruled out.", "Where this defect's charge is +2, an atom has left its site, or a carrier lies some way off, so the defect has no clear centre. The size correction's point charge is then put at whichever of several places, among the defect's parts, makes the correction largest. One point charge describes so extended a defect only roughly, so that energy and its levels are less sure.", "O₂ is taken as no richer than at 1000 K and 1 bar, and all else is at 0 K. With the Fermi level near enough to the valence-band top its energy is below zero, so it would form until it had pushed the Fermi level back.", "At a charge of +2 the vacancy has moved from the site that is named to a neighbouring one, which may be of another kind. Only the nearest neighbours are listed, so longer bonds may be left out. HSE06 often makes so wide a gap too narrow, by a few tenths of an eV or, in the widest, by over 2 eV, so levels may lie further from one edge or both than is given, and one just inside the true gap may be missed. The edges' error also passes into the formation energies of charged states, and of those with a shallow or localised carrier.", "At +2 the search also started with the cation that has lost its O bonded to another anion nearby. The sites were compared without such starts, which only the reported one had. Where that left a charge with several likely forms, r²SCAN relaxed each, and chose among them. A lower form that none of the starts leads to isn't ruled out.", "At some charges this defect may have a lower structure than the one that is described here, on this site or another. So the values that this is likeliest to change aren't given, and the others are for the structures that were found."]}, "run_times": {"this_property": ["Our DFT code, r²SCAN single point (24 atoms, 24 k-points): 11 s on 4 vCPUs (AMD EPYC).", "Our DFT code, HSE06 single point with band energies (24 atoms, 16 k-points, bands at 1 k-point): 58 s on 16 vCPUs (AMD EPYC).", "Our DFT code, r²SCAN single point with band energies (24 atoms, 54 k-points, bands at 4 k-points): 17 s on 4 vCPUs (AMD EPYC).", "Our DFT code, r²SCAN DFPT Γ-point phonons, permittivity and Born charges with their ground state (24 atoms, 24 k-points, further k-points of its own for the field's response): 50 s on 16 vCPUs (AMD EPYC).", "pydefect, finite-size charge corrections, 16 runs: 2 to 5 s each on 4 vCPUs, summing to 40 s.", "Its runs, timed or not, include those on the perfect crystal, and any on an element, but not those behind its hull of competing phases."]}}